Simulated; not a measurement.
{"formula": "Ca2Sb", "space_group": "P4/nmm", "property": "plasma frequency and Fermi velocity", "method": {"name": "r²SCAN+rVV10", "program": "The DFT code and BoltzTraP2 26.3.1", "known_error": "In our tests on 28 metals, its plasma frequencies missed the measured ones by 13% in the median and were mostly too high, most of all in the magnets Fe and FeSn, at 1.7 and 2.6 times the measured."}, "notes": ["BoltzTraP2 interpolated the bands from 126 irreducible k-points. The sums over the Fermi surface are at 300 K, without spin–orbit coupling. The plasma frequency is Drude's, unscreened. All electrons are taken to have one mean free path λ, which isn't calculated. Correlations that make electrons heavier are left out.", "These are the figures of the magnetic order that is given, and can change much with that order."], "caution": "The crystal's structure or ground state is in some doubt; see the notes after the results.", "structure": {"origin_choice": 2, "cell": {"a": 4.676, "c": 8.452}, "sites": [["Ca", "2a", 0.75, 0.25, 0], ["Ca", "2c", 0.25, 0.25, 0.354], ["Sb", "2c", 0.25, 0.25, 0.7303]], "relaxed_in": "r²SCAN+rVV10", "starting_structure": "a calculated one from the Alexandria database"}, "values": {"plasma_frequency_eV": 1.27, "rms_fermi_velocity_1e5_m_per_s": 4.0, "resistivity_times_mean_free_path_1e-16_ohm_m2": 128, "lowest_plasma_frequency_eV": 1.15, "highest_plasma_frequency_eV": 1.47, "resistivity_times_mean_free_path_along_best_axis_1e-16_ohm_m2": 107, "resistivity_times_mean_free_path_along_worst_axis_1e-16_ohm_m2": 142, "spin_polarisation_of_current_percent": 89}, "ground_state": {"method": "r²SCAN+rVV10", "program": "dft", "energy_above_hull_meV_per_atom": 57, "magnetic_order": "ferromagnetic", "kind_of_order_is_decided_in_this_method": false}, "notes_on_the_results": {"notes": ["The plasma frequency is 1.15 eV in the ab plane and 1.47 along c, with a root mean square of 1.27.", "The resistivity times λ is 142 × 10⁻¹⁶ Ω m² in the ab plane and 107 along c, with a harmonic mean of 128.", "The mean plasma frequency is 1.23 eV for the majority spin and 0.30 eV for the minority spin, which add in squares. In these sums the two spins have 0.10 and 0.02 states per eV and atom, with root-mean-square velocities of 4.30 and 2.20 × 10⁵ m/s. With one relaxation time, the current's spin polarisation is 89%, in favour of the majority spin.", "The remaining notes are on the crystal's structure and ground state.", "The crystal lies 57 meV per atom above another structure of this formula, one from the Materials Project in space group I4/mmm.", "The magnetic order is undecided, since the lowest states are too close to rank with confidence. DFT often gives a metal weak moments that the real one lacks, so this one's may not be real."]}, "run_times": {"this_property": ["r²SCAN+rVV10 single point with band energies, 3 runs (6 atoms, 512 k-points, spin-polarised): from 20 s (bands at 50 k-points) to 21 s (bands at 320 k-points) on 16 vCPUs (Intel Xeon), summing to 61 s.", "BoltzTraP2, band interpolation and Boltzmann transport, 2 runs (6 atoms, 7 bands): 3 s (50 irreducible k-points) and 4 s (126 irreducible k-points) on 4 vCPUs (Intel Xeon).", "Together these used 17 vCPU-minutes."]}}